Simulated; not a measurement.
{"material": "amorphous Zr₄₂Al₃₀Hf₂₈ oxynitride with 10% N", "family": "amorphous high-κ oxides", "design": {"base": "Zr", "second": "Hf", "second_percent": 28, "third": "Al", "third_percent": 30, "fourth": null, "fourth_percent": 0, "nitrogen": 10}, "nominal_atomic_percent": {"Al": 10.86, "Hf": 10.14, "N": 6.38, "O": 57.41, "Zr": 15.21}, "method": "One cell of this glass, which learned potentials quenched from the melt and DFT then relaxed. One cell's values scatter about the glass's. Springs kept the hot anions from pairing. So fast a quench leaves more disorder than a real glass has, and the composition may really crystallise or unmix. VASP then calculated the cells in r²SCAN+rVV10 at one k-point, without spin. A learned potential proposes how the ions follow a strain or a field, and directions in which it slides are pinned. That can leave one cell's modulus a fifth too high. The moduli are Voigt's averages, an upper bound. Neighbours are counted within 1.32 times the cation's usual distance to its three nearest anions, and their means are over the cations. The mean bond length averages each kind of bond's median. The formation energy is from the elements' crystals and molecules, with no correction. The electrons' responses are plain r²SCAN's. The spectrum is of independent electrons on a finer mesh, with the empty bands raised by HSE06's shift. Tauc's line is fitted where α is 30,000 to 200,000 per cm, and no gap is given where it ends well below the cells' lowest transitions. The index is at 633 nm, from ε∞ in a finite field, with that spectrum's dispersion.", "check_against_measurements": {"summary": "Against measurements on dense films and bulk glasses of oxides and oxynitrides, this method's mean error, and its root-mean-square error in a change, were: density 1% low and 5% (45 cases); Young's modulus 18% low and 21% (29 cases); index 1% high and 3% (34 cases); dielectric constant κ 3% low and 37% (76 cases); Tauc gap 13% low and 23% (31 cases, and 1 with no value). Over amorphous materials of all sorts, they were 1% high and 2% for 50 bond lengths, and 1% high and 13% for 53 coordination numbers. No formation energy or thermal conductivity was compared.", "properties": {"density": {"bar": "met", "least_change_taken_as_resolved": "12%"}, "Young's modulus": {"bar": "missed, with an error in a change of 21% (23% among films), against a bar of 11% and 64% for predicting no change", "least_change_taken_as_resolved": "26%"}, "refractive index": {"bar": "missed, with an error in a change of 4.1% among films, against a bar of 3.5% and 19% for predicting no change", "least_change_taken_as_resolved": "7%"}, "dielectric constant κ": {"bar": "missed, with an error in a change of 37% (45% among films), against a bar of 15% and 90% for predicting no change", "least_change_taken_as_resolved": "57%"}, "Tauc gap": {"bar": "missed, with an error in a change of 23%, against a bar of 9% and 39% for predicting no change", "least_change_taken_as_resolved": "26%"}, "mean bond length": {"bar": "missed, with an error in a change of 2.7% among films, against a bar of 2% and 22% for predicting no change", "least_change_taken_as_resolved": "4%"}, "mean coordination number": {"bar": "missed, with an error in a change of 13% (15% among films), against a bar of 10% and 69% for predicting no change", "least_change_taken_as_resolved": "17%"}}}, "known_limit": "In the comparison with measurements, five of nine films with much La or Zr had a calculated κ of 1.6 to 1.8 times the measured one, though two of LaLuO₃ had a third too little. So a rise in κ that comes from adding either may not be real.", "atoms_in_the_cell": {"Al": 10, "Hf": 10, "N": 6, "O": 56, "Zr": 15}, "density_g_per_cm3": 6.397, "youngs_modulus_gpa": 166.757, "mean_coordination": 5.971, "mean_bond_length_angstrom": 2.072, "formation_energy_ev_per_atom": -3.365, "static_dielectric_constant": 20.969, "refractive_index": 2.133, "tauc_gap_ev": 4.33, "bulk_modulus_gpa": 122.432, "shear_modulus_gpa": 65.498, "electronic_dielectric_constant": 4.39, "hse06_gap_between_levels_at_gamma_ev": 4.596, "failures": [], "structure_from_the_learned_potential": {"cubic_cell_side_angstrom": 10.464, "positions_angstrom": {"Al": [[0.278, 1.898, 5.024], [5.241, 6.535, 6.69], [2.107, 7.437, 2.34], [8.497, 10.066, 5.812], [4.412, 9.263, 7.993], [9.304, 5.57, 7.256], [4.454, 9.977, 1.564], [7.189, 3.145, 7.364], [7.626, 6.929, 1.639], [2.693, 1.511, 0.665]], "Hf": [[0.14, 1.77, 1.869], [2.596, 8.426, 5.431], [1.802, 9.248, 10.32], [7.419, 10.077, 1.499], [7.518, 8.23, 9.031], [2.008, 0.945, 7.902], [9.168, 0.834, 9.0], [7.342, 1.918, 4.28], [5.454, 2.316, 1.833], [3.054, 4.324, 0.855]], "N": [[5.685, 0.52, 0.578], [9.608, 3.214, 3.006], [0.571, 5.049, 7.828], [1.533, 2.945, 0.78], [0.549, 10.205, 8.893], [3.398, 8.49, 1.295]], "O": [[5.736, 9.445, 2.678], [4.123, 2.685, 0.162], [3.261, 6.0, 2.17], [1.288, 1.429, 3.63], [1.806, 1.777, 6.034], [10.368, 2.155, 8.065], [8.018, 4.544, 8.067], [5.598, 3.331, 8.2], [2.311, 2.975, 8.362], [6.682, 7.286, 5.533], [9.161, 1.167, 5.268], [4.383, 5.585, 10.226], [6.879, 5.532, 0.743], [9.406, 0.14, 2.422], [3.085, 0.433, 9.786], [8.655, 7.239, 0.098], [9.589, 4.66, 0.191], [9.397, 2.082, 0.18], [6.437, 8.133, 0.513], [8.259, 8.362, 2.531], [0.744, 7.661, 9.326], [7.321, 3.363, 5.645], [3.51, 3.338, 5.186], [8.297, 9.853, 10.181], [9.681, 8.924, 5.197], [1.721, 5.431, 10.191], [6.959, 10.308, 5.025], [4.086, 0.532, 7.596], [1.375, 0.313, 1.133], [6.639, 3.131, 0.245], [9.025, 5.624, 5.418], [8.581, 5.707, 2.712], [5.368, 1.729, 3.923], [1.615, 9.833, 6.547], [3.652, 1.018, 2.169], [5.995, 9.577, 8.633], [8.968, 7.237, 7.83], [1.459, 7.336, 6.721], [3.804, 10.009, 4.741], [5.389, 5.243, 5.386], [6.163, 6.66, 8.29], [3.186, 8.33, 8.886], [7.393, 1.589, 8.207], [1.511, 8.327, 3.763], [3.617, 5.643, 7.183], [3.973, 3.674, 2.578], [0.749, 6.065, 2.348], [0.674, 8.274, 1.375], [0.22, 3.582, 5.444], [1.884, 5.321, 4.715], [7.405, 1.565, 2.253], [3.937, 7.307, 4.315], [6.745, 3.807, 3.094], [4.498, 8.233, 6.561], [8.661, 9.753, 7.546], [6.11, 6.739, 2.909]], "Zr": [[0.087, 8.677, 7.513], [5.595, 8.653, 4.521], [6.192, 4.862, 9.417], [10.054, 8.948, 3.191], [5.428, 1.318, 9.142], [0.451, 3.587, 9.405], [3.778, 5.111, 4.114], [3.344, 1.47, 4.308], [4.891, 7.023, 1.211], [2.268, 6.417, 8.413], [1.958, 3.908, 6.488], [10.35, 4.942, 3.893], [8.186, 3.82, 1.501], [10.442, 6.482, 0.426], [7.18, 5.461, 4.449]]}}, "structure_relaxed_by_dft": {"cubic_cell_side_angstrom": 10.455, "positions_angstrom": {"Al": [[0.298, 1.893, 5.037], [5.242, 6.538, 6.679], [2.117, 7.432, 2.348], [8.49, 10.059, 5.812], [4.414, 9.257, 7.987], [9.296, 5.564, 7.249], [4.459, 9.967, 1.573], [7.179, 3.135, 7.336], [7.61, 6.916, 1.637], [2.689, 1.507, 0.681]], "Hf": [[0.133, 1.754, 1.889], [2.596, 8.435, 5.436], [1.799, 9.243, 10.322], [7.416, 10.068, 1.505], [7.509, 8.223, 9.032], [1.994, 0.945, 7.903], [9.158, 0.829, 8.996], [7.38, 1.922, 4.248], [5.444, 2.327, 1.836], [3.042, 4.317, 0.855]], "N": [[5.676, 0.515, 0.575], [9.566, 3.196, 3.018], [0.573, 5.054, 7.824], [1.518, 2.942, 0.79], [0.544, 10.192, 8.884], [3.402, 8.482, 1.304]], "O": [[5.742, 9.456, 2.68], [4.11, 2.683, 0.163], [3.264, 5.995, 2.165], [1.294, 1.444, 3.631], [1.829, 1.784, 6.032], [10.374, 2.141, 8.048], [8.005, 4.534, 8.044], [5.591, 3.32, 8.173], [2.309, 2.983, 8.367], [6.675, 7.288, 5.531], [9.17, 1.162, 5.275], [4.355, 5.58, 10.19], [6.843, 5.529, 0.734], [9.39, 0.124, 2.43], [3.065, 0.444, 9.779], [8.635, 7.227, 0.097], [9.557, 4.663, 0.17], [9.393, 2.085, 0.179], [6.43, 8.138, 0.518], [8.243, 8.343, 2.529], [0.749, 7.651, 9.326], [7.326, 3.364, 5.617], [3.526, 3.355, 5.193], [8.294, 9.847, 10.181], [9.676, 8.911, 5.207], [1.701, 5.41, 10.191], [6.97, 10.31, 5.002], [4.08, 0.529, 7.591], [1.376, 0.308, 1.147], [6.62, 3.124, 0.215], [9.016, 5.626, 5.413], [8.576, 5.699, 2.694], [5.386, 1.729, 3.911], [1.594, 9.837, 6.532], [3.653, 1.016, 2.17], [5.994, 9.574, 8.632], [8.959, 7.225, 7.832], [1.481, 7.335, 6.731], [3.811, 10.007, 4.746], [5.395, 5.242, 5.382], [6.158, 6.661, 8.283], [3.186, 8.335, 8.883], [7.397, 1.589, 8.183], [1.51, 8.309, 3.772], [3.622, 5.639, 7.173], [3.938, 3.656, 2.59], [0.751, 6.06, 2.345], [0.681, 8.265, 1.379], [0.233, 3.579, 5.438], [1.882, 5.324, 4.696], [7.403, 1.578, 2.221], [3.938, 7.307, 4.311], [6.721, 3.808, 3.068], [4.492, 8.228, 6.557], [8.65, 9.745, 7.545], [6.111, 6.729, 2.902]], "Zr": [[0.087, 8.666, 7.505], [5.593, 8.663, 4.517], [6.173, 4.847, 9.39], [10.041, 8.913, 3.201], [5.419, 1.313, 9.139], [0.439, 3.572, 9.41], [3.778, 5.117, 4.116], [3.367, 1.488, 4.311], [4.886, 7.003, 1.196], [2.28, 6.412, 8.424], [1.965, 3.904, 6.498], [10.342, 4.936, 3.895], [8.168, 3.806, 1.478], [10.427, 6.478, 0.426], [7.174, 5.458, 4.432]]}}, "run_times": ["melt and quench on the learned potential PET-MAD-S 1.6 (with VASP's single points, to correct its pressure), 6 runs (97 to 102 atoms): 4,415 to 8,983 s each on 4 vCPUs (AMD EPYC).", "r²SCAN+rVV10 relaxation in VASP, 6 runs (97 to 102 atoms): 217 to 530 s each on 16 vCPUs (AMD EPYC, Intel Xeon).", "r²SCAN response to a field in VASP, 4 runs (97 to 102 atoms): 739 to 1,633 s each on 16 vCPUs (AMD EPYC, Intel Xeon).", "r²SCAN+rVV10 force constants in VASP, 4 runs (97 to 102 atoms): 409 to 746 s each on 16 vCPUs (AMD EPYC, Intel Xeon).", "r²SCAN+rVV10 elastic constants in VASP, 6 runs (97 to 102 atoms): 617 to 1,291 s each on 16 vCPUs (AMD EPYC, Intel Xeon).", "HSE06 levels in VASP, 4 runs (97 to 102 atoms): 106 to 290 s each on 16 vCPUs (AMD EPYC).", "r²SCAN optical spectrum in VASP, 4 runs (97 to 102 atoms): 446 to 1,025 s each on 16 vCPUs (AMD EPYC, Intel Xeon)."]}